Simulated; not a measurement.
{"material": "amorphous Lu₂O₃ on GaAs", "family": "amorphous insulators on silicon, germanium and other cubic channels", "design": {"channel": "GaAs", "host": "Lu", "guest": null, "share": 0.5, "nitrogen": 0}, "what": "one periodic stack of amorphous Lu₂O₃ and GaAs(001), with two interfaces", "formula": "Ga48Lu50As40O87", "method": "A stack is periodic, with two abrupt interfaces on GaAs(001), and has no native oxide, interlayer, hydrogen or fixed charge. Both of the channel's faces end in Ga. The insulator has just enough extra anions to take the electrons of the faces' cut bonds. The insulator was melted and quenched between the faces by the learned potential PET-MAD, with every mass set to 25 u, under restraints that keep the channel whole, its back bonds free of anions, the anions apart and the film unpolarised. Then r²SCAN relaxed it for up to about eight steps at one k-point, with the channel's inner planes held, and lined up the two sides by the potentials at their atoms. The insulator's edges are medians over 6 cells of the glass alone, which PET-MAD quenched and r²SCAN relaxed. They are from PBE0 with 1/ε∞ of exact exchange, in one snapshot of PET-MAD's zero-point and 300 K vibrations. The channel's edges are HSE06's at r²SCAN's lattice, with the valence edge raised as spin–orbit coupling raises r²SCAN's. The code is our DFT code, but for the channel's lattice and spin–orbit shift and the glass's ε∞, which are VASP's.", "check_against_measurements": {"summary": "This method failed its check, against internal photoemission from one group on 12 channels and photoemission from seven groups on silicon. Between channels, a change in the insulator's conduction edge over the channel's valence edge was 0.68 eV off (root mean square), where 0.5 was allowed and predicting no change gives 0.70. A change of insulator was 0.69 eV off for electrons, against 0.64, and 0.87 for holes, against 0.92. Without silica, both were about twice as far off as predicting no change. Against internal photoemission, the conduction edges of insulators other than silica lay 0.5 eV too low on silicon, on average, and 0.5 eV too high on germanium. Barriers for holes were 0.7 eV too high on average, and Al₂O₃'s and HfO₂'s on silicon 0.9 to 2.3 eV too high. Nine of the alloy channels weren't compared, SiGe among them. The channel's gap, which the barrier for electrons subtracts, is unchecked, as are the density, the permittivity and the bonds.", "properties": {}}, "caveats": ["The potential feels no long-range field, and it sets where the ions near the interface end up, and so the interface's dipole. Melting eight pairs again in r²SCAN moved their mean barriers by up to 0.7 eV, and the standard errors leave that out.", "A stack has a gap if r²SCAN gives it over 0.3 eV at its one k-point. The others are averaged in, and the mean is unsound if they are the majority.", "By our own rule, a cell is partly crystallised if its cations' strongest Bragg peak is over half a perfect crystal's. Glassy ones have 0.15 to 0.4 of it, and some lie between.", "The hybrid's gaps of these glasses can miss those of real films by about 2 eV either way. Silica's is 9.9 eV against a measured 8.9 (Afanas'ev and Stesmans, 2000)."], "this_stack": {"electron_barrier_ev": 1.82, "hole_barrier_ev": 2.443, "r2scan_gap_at_one_k_point_ev": 1.841}, "mean_of_all_stacks": {"electron_barrier_ev": 1.903, "hole_barrier_ev": 2.36, "percent_with_a_gap": 100.0}, "partly_crystallised": false, "strongest_bragg_peak_of_the_cations": 0.288, "mean_atom_of_the_channel_faces": {"bonds_to_insulator_anions": 2.0, "bonds_to_insulator_cations": 0.062, "bonds_along_the_face": 0.0, "share_with_under_four_bonds": 0.0}, "largest_force_left_ev_angstrom": 0.04, "quench_ps": 14.1, "structure_from_learned_potential": {"lattice_angstrom": [[11.336, 0.0, 0.0], [0.0, 11.336, 0.0], [0.0, 0.0, 31.19]], "sites_fractional": [["Ga", 0.0409, 0.0127, 0.4501], ["Ga", 0.2222, 0.2441, 0.4596], ["Ga", 0.9849, 0.5003, 0.4527], ["Ga", 0.2802, 0.7661, 0.4614], ["Ga", 0.4811, 0.9865, 0.4534], ["Ga", 0.7809, 0.2899, 0.4526], ["Ga", 0.5367, 0.5139, 0.4567], ["Ga", 0.7431, 0.727, 0.4587], ["As", 0.1263, 0.3835, 0.4115], ["As", 0.3693, 0.1332, 0.4126], ["As", 0.1411, 0.8663, 0.4088], ["As", 0.3864, 0.6262, 0.4143], ["As", 0.6299, 0.3759, 0.408], ["As", 0.8856, 0.1293, 0.4109], ["As", 0.6311, 0.8745, 0.4139], ["As", 0.8741, 0.6315, 0.406], ["Ga", 0.0043, 0.2539, 0.3638], ["Ga", 0.2547, 0.0044, 0.3636], ["Ga", 0.0031, 0.7543, 0.3627], ["Ga", 0.2567, 0.5056, 0.3658], ["Ga", 0.498, 0.2493, 0.3644], ["Ga", 0.7541, 0.0025, 0.3659], ["Ga", 0.5042, 0.7528, 0.3654], ["Ga", 0.7515, 0.5028, 0.362], ["As", 0.125, 0.125, 0.318], ["As", 0.375, 0.375, 0.318], ["As", 0.125, 0.625, 0.318], ["As", 0.375, 0.875, 0.318], ["As", 0.625, 0.125, 0.318], ["As", 0.875, 0.375, 0.318], ["As", 0.625, 0.625, 0.318], ["As", 0.875, 0.875, 0.318], ["Ga", 0.0, 0.0, 0.2726], ["Ga", 0.25, 0.25, 0.2726], ["Ga", 0.0, 0.5, 0.2726], ["Ga", 0.25, 0.75, 0.2726], ["Ga", 0.5, 0.0, 0.2726], ["Ga", 0.75, 0.25, 0.2726], ["Ga", 0.5, 0.5, 0.2726], ["Ga", 0.75, 0.75, 0.2726], ["As", 0.125, 0.375, 0.2272], ["As", 0.375, 0.125, 0.2272], ["As", 0.125, 0.875, 0.2272], ["As", 0.375, 0.625, 0.2272], ["As", 0.625, 0.375, 0.2272], ["As", 0.875, 0.125, 0.2272], ["As", 0.625, 0.875, 0.2272], ["As", 0.875, 0.625, 0.2272], ["Ga", 0.0, 0.25, 0.1817], ["Ga", 0.25, 0.0, 0.1817], ["Ga", 0.0, 0.75, 0.1817], ["Ga", 0.25, 0.5, 0.1817], ["Ga", 0.5, 0.25, 0.1817], ["Ga", 0.75, 0.0, 0.1817], ["Ga", 0.5, 0.75, 0.1817], ["Ga", 0.75, 0.5, 0.1817], ["As", 0.125, 0.125, 0.1363], ["As", 0.375, 0.375, 0.1363], ["As", 0.125, 0.625, 0.1363], ["As", 0.375, 0.875, 0.1363], ["As", 0.625, 0.125, 0.1363], ["As", 0.875, 0.375, 0.1363], ["As", 0.625, 0.625, 0.1363], ["As", 0.875, 0.875, 0.1363], ["Ga", 0.9982, 0.0024, 0.0901], ["Ga", 0.2517, 0.251, 0.0886], ["Ga", 0.9879, 0.5078, 0.0916], ["Ga", 0.2486, 0.7504, 0.0935], ["Ga", 0.4921, 0.0068, 0.0892], ["Ga", 0.7526, 0.2481, 0.0891], ["Ga", 0.4979, 0.5018, 0.0902], ["Ga", 0.7434, 0.756, 0.0896], ["As", 0.1155, 0.3846, 0.0489], ["As", 0.37, 0.13, 0.0358], ["As", 0.1187, 0.865, 0.0485], ["As", 0.3715, 0.6336, 0.0455], ["As", 0.6279, 0.3783, 0.0437], ["As", 0.8758, 0.1232, 0.0397], ["As", 0.6246, 0.8919, 0.045], ["As", 0.8545, 0.6181, 0.0421], ["Ga", 0.9926, 0.2704, 0.9998], ["Ga", 0.2508, 0.962, 0.999], ["Ga", 0.9927, 0.7355, 0.0034], ["Ga", 0.21, 0.5378, 0.0063], ["Ga", 0.5388, 0.2447, 0.9921], ["Ga", 0.7178, 0.0367, 0.992], ["Ga", 0.4893, 0.7768, 0.0023], ["Ga", 0.7592, 0.4741, 0.9889], ["O", 0.2774, 0.7728, 0.9031], ["O", 0.5894, 0.203, 0.6742], ["O", 0.1105, 0.1126, 0.8327], ["O", 0.0247, 0.903, 0.8746], ["Lu", 0.702, 0.4145, 0.8077], ["O", 0.4956, 0.7891, 0.8705], ["Lu", 0.1689, 0.1531, 0.5523], ["O", 0.2659, 0.4547, 0.9596], ["O", 0.1648, 0.952, 0.9494], ["O", 0.0982, 0.6265, 0.9753], ["Lu", 0.843, 0.9116, 0.91], ["O", 0.8499, 0.1536, 0.6774], ["O", 0.6843, 0.0045, 0.8058], ["O", 0.8938, 0.4779, 0.5926], ["Lu", 0.9318, 0.2164, 0.8167], ["Lu", 0.504, 0.8508, 0.6583], ["Lu", 0.5461, 0.6456, 0.7379], ["O", 0.3795, 0.5846, 0.5764], ["Lu", 0.8012, 0.6997, 0.8179], ["O", 0.2091, 0.7365, 0.5133], ["O", 0.9571, 0.3654, 0.8714], ["O", 0.8931, 0.3791, 0.9665], ["Lu", 0.0984, 0.7651, 0.9157], ["O", 0.0736, 0.5955, 0.882], ["O", 0.5923, 0.2115, 0.7594], ["Lu", 0.7435, 0.5747, 0.6413], ["O", 0.3854, 0.734, 0.7019], ["Lu", 0.0713, 0.4425, 0.9224], ["O", 0.2578, 0.8894, 0.823], ["O", 0.6606, 0.5999, 0.4852], ["O", 0.6688, 0.4907, 0.9404], ["O", 0.3614, 0.8315, 0.6109], ["Lu", 0.338, 0.6988, 0.8462], ["O", 0.2516, 0.2934, 0.5155], ["O", 0.9182, 0.8808, 0.7061], ["O", 0.2145, 0.3566, 0.8865], ["O", 0.4774, 0.4712, 0.5084], ["Lu", 0.2308, 0.2989, 0.6631], ["O", 0.372, 0.9723, 0.6859], ["O", 0.7698, 0.0215, 0.5564], ["O", 0.9831, 0.9494, 0.5008], ["Lu", 0.056, 0.4905, 0.8244], ["Lu", 0.897, 0.2983, 0.6194], ["O", 0.8403, 0.3201, 0.7669], ["O", 0.5833, 0.4954, 0.6143], ["Lu", 0.3893, 0.917, 0.9114], ["O", 0.5465, 0.7841, 0.5459], ["O", 0.5943, 0.6757, 0.6713], ["O", 0.166, 0.0177, 0.7496], ["O", 0.1106, 0.136, 0.4807], ["Lu", 0.7818, 0.9331, 0.7533], ["Lu", 0.5525, 0.3149, 0.6228], ["Lu", 0.7095, 0.0553, 0.6394], ["O", 0.3417, 0.2367, 0.7177], ["O", 0.4323, 0.5483, 0.884], ["O", 0.2204, 0.6102, 0.6398], ["O", 0.5231, 0.0423, 0.506], ["Lu", 0.8961, 0.1076, 0.5224], ["Lu", 0.28, 0.2589, 0.9393], ["O", 0.9421, 0.8092, 0.9547], ["O", 0.2487, 0.9883, 0.5617], ["O", 0.7485, 0.2101, 0.5014], ["O", 0.3699, 0.3879, 0.6295], ["Lu", 0.2549, 0.9917, 0.6313], ["Lu", 0.0866, 0.073, 0.9037], ["Lu", 0.49, 0.0922, 0.7172], ["Lu", 0.7282, 0.2803, 0.7137], ["Lu", 0.9853, 0.3838, 0.7216], ["O", 0.526, 0.6797, 0.9581], ["O", 0.9906, 0.192, 0.5704], ["O", 0.4832, 0.03, 0.8598], ["Lu", 0.0231, 0.7708, 0.5192], ["O", 0.9147, 0.66, 0.6679], ["O", 0.7192, 0.2309, 0.6018], ["O", 0.3794, 0.8812, 0.4793], ["O", 0.2872, 0.0995, 0.9014], ["O", 0.6756, 0.185, 0.9673], ["Lu", 0.4269, 0.9276, 0.5488], ["O", 0.7322, 0.649, 0.5777], ["O", 0.4601, 0.3117, 0.9463], ["O", 0.8967, 0.1076, 0.9044], ["O", 0.2545, 0.5365, 0.808], ["O", 0.8189, 0.4098, 0.6758], ["O", 0.1497, 0.7646, 0.7532], ["Lu", 0.0423, 0.5564, 0.6349], ["Lu", 0.007, 0.0558, 0.7053], ["Lu", 0.6211, 0.6601, 0.897], ["O", 0.0819, 0.9647, 0.6497], ["O", 0.3934, 0.8949, 0.9792], ["O", 0.6246, 0.4593, 0.7457], ["Lu", 0.5564, 0.6031, 0.5518], ["O", 0.927, 0.0655, 0.7717], ["Lu", 0.3144, 0.0704, 0.8331], ["O", 0.4003, 0.5027, 0.7178], ["O", 0.0914, 0.2383, 0.9528], ["O", 0.9146, 0.8236, 0.7878], ["O", 0.9243, 0.5762, 0.7874], ["Lu", 0.4612, 0.3507, 0.7554], ["O", 0.0446, 0.7334, 0.5867], ["O", 0.089, 0.541, 0.7181], ["O", 0.8265, 0.7556, 0.5095], ["O", 0.4321, 0.0037, 0.7757], ["O", 0.5544, 0.9926, 0.6015], ["O", 0.5269, 0.3598, 0.8223], ["O", 0.0036, 0.5883, 0.5024], ["Lu", 0.3066, 0.8791, 0.7471], ["Lu", 0.594, 0.1569, 0.8258], ["Lu", 0.8077, 0.2672, 0.9131], ["O", 0.6729, 0.7687, 0.772], ["Lu", 0.0665, 0.933, 0.8049], ["O", 0.8668, 0.4095, 0.4791], ["Lu", 0.9794, 0.7049, 0.736], ["O", 0.2362, 0.1739, 0.6163], ["O", 0.0675, 0.3333, 0.7856], ["O", 0.7794, 0.8777, 0.6243], ["Lu", 0.3532, 0.4082, 0.8462], ["Lu", 0.9485, 0.8333, 0.6402], ["O", 0.4212, 0.7339, 0.7838], ["O", 0.4874, 0.2625, 0.5644], ["Lu", 0.2554, 0.6096, 0.7398], ["O", 0.0588, 0.3777, 0.6491], ["Lu", 0.543, 0.8808, 0.8132], ["Lu", 0.3655, 0.3947, 0.5539], ["Lu", 0.4093, 0.5673, 0.6484], ["Lu", 0.2449, 0.7127, 0.5821], ["Lu", 0.4549, 0.504, 0.9486], ["Lu", 0.625, 0.1472, 0.5455], ["O", 0.0916, 0.2287, 0.7081], ["O", 0.758, 0.7767, 0.8765], ["O", 0.6848, 0.5688, 0.841], ["O", 0.6296, 0.9652, 0.698], ["O", 0.6977, 0.944, 0.9469], ["Lu", 0.7182, 0.8409, 0.5613], ["O", 0.3367, 0.2479, 0.8056], ["Lu", 0.8394, 0.5469, 0.5319], ["Lu", 0.1918, 0.2019, 0.7641], ["O", 0.7444, 0.2536, 0.8485]]}, "structure_after_r2scan": {"lattice_angstrom": [[11.336, 0.0, 0.0], [0.0, 11.336, 0.0], [0.0, 0.0, 31.19]], "sites_fractional": [["Ga", 0.043, 0.0062, 0.4488], ["Ga", 0.2222, 0.2379, 0.4601], ["Ga", 0.9865, 0.4955, 0.4516], ["Ga", 0.2798, 0.7601, 0.4602], ["Ga", 0.4804, 0.9811, 0.4524], ["Ga", 0.782, 0.2849, 0.4518], ["Ga", 0.5381, 0.5061, 0.4558], ["Ga", 0.7439, 0.7197, 0.459], ["As", 0.1285, 0.3792, 0.4115], ["As", 0.3696, 0.1302, 0.4124], ["As", 0.1428, 0.862, 0.4075], ["As", 0.3878, 0.621, 0.414], ["As", 0.6313, 0.3708, 0.4069], ["As", 0.8869, 0.1254, 0.4104], ["As", 0.6325, 0.8701, 0.414], ["As", 0.8749, 0.6279, 0.4058], ["Ga", 0.0043, 0.2527, 0.3639], ["Ga", 0.2544, 0.0033, 0.3635], ["Ga", 0.0019, 0.7527, 0.3627], ["Ga", 0.2564, 0.5039, 0.3657], ["Ga", 0.4969, 0.2472, 0.3642], ["Ga", 0.753, 0.0006, 0.3661], ["Ga", 0.5036, 0.7509, 0.3657], ["Ga", 0.7506, 0.5012, 0.362], ["As", 0.125, 0.125, 0.318], ["As", 0.375, 0.375, 0.318], ["As", 0.125, 0.625, 0.318], ["As", 0.375, 0.875, 0.318], ["As", 0.625, 0.125, 0.318], ["As", 0.875, 0.375, 0.318], ["As", 0.625, 0.625, 0.318], ["As", 0.875, 0.875, 0.318], ["Ga", 0.0, 0.0, 0.2726], ["Ga", 0.25, 0.25, 0.2726], ["Ga", 0.0, 0.5, 0.2726], ["Ga", 0.25, 0.75, 0.2726], ["Ga", 0.5, 0.0, 0.2726], ["Ga", 0.75, 0.25, 0.2726], ["Ga", 0.5, 0.5, 0.2726], ["Ga", 0.75, 0.75, 0.2726], ["As", 0.125, 0.375, 0.2272], ["As", 0.375, 0.125, 0.2272], ["As", 0.125, 0.875, 0.2272], ["As", 0.375, 0.625, 0.2272], ["As", 0.625, 0.375, 0.2272], ["As", 0.875, 0.125, 0.2272], ["As", 0.625, 0.875, 0.2272], ["As", 0.875, 0.625, 0.2272], ["Ga", 0.0, 0.25, 0.1817], ["Ga", 0.25, 0.0, 0.1817], ["Ga", 0.0, 0.75, 0.1817], ["Ga", 0.25, 0.5, 0.1817], ["Ga", 0.5, 0.25, 0.1817], ["Ga", 0.75, 0.0, 0.1817], ["Ga", 0.5, 0.75, 0.1817], ["Ga", 0.75, 0.5, 0.1817], ["As", 0.125, 0.125, 0.1363], ["As", 0.375, 0.375, 0.1363], ["As", 0.125, 0.625, 0.1363], ["As", 0.375, 0.875, 0.1363], ["As", 0.625, 0.125, 0.1363], ["As", 0.875, 0.375, 0.1363], ["As", 0.625, 0.625, 0.1363], ["As", 0.875, 0.875, 0.1363], ["Ga", 0.9976, 0.0021, 0.089], ["Ga", 0.2526, 0.2497, 0.0885], ["Ga", 0.9884, 0.5073, 0.0921], ["Ga", 0.2468, 0.7526, 0.0932], ["Ga", 0.4929, 0.0061, 0.0886], ["Ga", 0.7545, 0.2439, 0.089], ["Ga", 0.5014, 0.4978, 0.0907], ["Ga", 0.7462, 0.7541, 0.0898], ["As", 0.1133, 0.3815, 0.0496], ["As", 0.3693, 0.1281, 0.0359], ["As", 0.1197, 0.8661, 0.0474], ["As", 0.3719, 0.6276, 0.0468], ["As", 0.6283, 0.3724, 0.045], ["As", 0.8705, 0.117, 0.0378], ["As", 0.6262, 0.8872, 0.0448], ["As", 0.8559, 0.6165, 0.0429], ["Ga", 0.9877, 0.2689, 0.0004], ["Ga", 0.2521, 0.9617, 0.9964], ["Ga", 0.9925, 0.7352, 0.0035], ["Ga", 0.2071, 0.5363, 0.0084], ["Ga", 0.5351, 0.2424, 0.9928], ["Ga", 0.7041, 0.0255, 0.9874], ["Ga", 0.4851, 0.7712, 0.0052], ["Ga", 0.7583, 0.4693, 0.9919], ["O", 0.2995, 0.7851, 0.9034], ["O", 0.5902, 0.186, 0.6742], ["O", 0.1108, 0.0959, 0.8318], ["O", 0.0258, 0.8947, 0.8755], ["Lu", 0.7063, 0.3936, 0.8065], ["O", 0.5135, 0.7557, 0.8648], ["Lu", 0.1698, 0.1388, 0.5526], ["O", 0.2606, 0.4579, 0.9605], ["O", 0.149, 0.9482, 0.9519], ["O", 0.1002, 0.6275, 0.976], ["Lu", 0.8441, 0.8986, 0.9088], ["O", 0.8534, 0.1405, 0.6769], ["O", 0.6871, 0.9867, 0.8051], ["O", 0.897, 0.4636, 0.5921], ["Lu", 0.9327, 0.1951, 0.8146], ["Lu", 0.5058, 0.834, 0.6583], ["Lu", 0.5484, 0.6269, 0.7364], ["O", 0.3826, 0.5711, 0.5748], ["Lu", 0.8091, 0.6796, 0.8171], ["O", 0.2111, 0.7278, 0.512], ["O", 0.9572, 0.3642, 0.8745], ["O", 0.8873, 0.3779, 0.9681], ["Lu", 0.1161, 0.7713, 0.9174], ["O", 0.0938, 0.5969, 0.8816], ["O", 0.5962, 0.1968, 0.7598], ["Lu", 0.7474, 0.5588, 0.6404], ["O", 0.3883, 0.7154, 0.7004], ["Lu", 0.0766, 0.4526, 0.9252], ["O", 0.2544, 0.8675, 0.8205], ["O", 0.6606, 0.5921, 0.484], ["O", 0.6593, 0.4971, 0.9465], ["O", 0.3648, 0.8158, 0.6102], ["Lu", 0.3372, 0.6883, 0.8467], ["O", 0.2503, 0.2836, 0.5164], ["O", 0.922, 0.8652, 0.7059], ["O", 0.2093, 0.3591, 0.8875], ["O", 0.4818, 0.4562, 0.5071], ["Lu", 0.2345, 0.2825, 0.664], ["O", 0.3749, 0.9562, 0.6857], ["O", 0.7715, 0.0073, 0.5503], ["O", 0.986, 0.9408, 0.4988], ["Lu", 0.0647, 0.4727, 0.8273], ["Lu", 0.8993, 0.2828, 0.6186], ["O", 0.8442, 0.3019, 0.7657], ["O", 0.5855, 0.4807, 0.6134], ["Lu", 0.4661, 0.8736, 0.9168], ["O", 0.5468, 0.7707, 0.5431], ["O", 0.5987, 0.6604, 0.6706], ["O", 0.1657, 0.0002, 0.749], ["O", 0.1125, 0.1282, 0.4799], ["Lu", 0.7845, 0.9151, 0.7521], ["Lu", 0.554, 0.3006, 0.6228], ["Lu", 0.7108, 0.0414, 0.64], ["O", 0.3456, 0.2195, 0.7195], ["O", 0.4324, 0.535, 0.8854], ["O", 0.2224, 0.5928, 0.637], ["O", 0.5204, 0.0347, 0.5053], ["Lu", 0.8976, 0.0999, 0.5193], ["Lu", 0.2743, 0.2594, 0.9412], ["O", 0.9409, 0.8012, 0.9539], ["O", 0.2478, 0.9721, 0.5614], ["O", 0.7482, 0.207, 0.5006], ["O", 0.3709, 0.3733, 0.6291], ["Lu", 0.2565, 0.975, 0.631], ["Lu", 0.0867, 0.0691, 0.9045], ["Lu", 0.4908, 0.0762, 0.7182], ["Lu", 0.7318, 0.264, 0.7124], ["Lu", 0.9907, 0.3681, 0.723], ["O", 0.5194, 0.7001, 0.9529], ["O", 0.9914, 0.177, 0.5696], ["O", 0.4918, 0.002, 0.8628], ["Lu", 0.0252, 0.764, 0.5191], ["O", 0.9155, 0.6456, 0.6676], ["O", 0.7211, 0.2144, 0.6018], ["O", 0.3783, 0.8756, 0.4775], ["O", 0.2784, 0.109, 0.903], ["O", 0.6657, 0.1751, 0.9665], ["Lu", 0.4282, 0.9139, 0.5473], ["O", 0.7344, 0.6374, 0.5774], ["O", 0.4545, 0.3177, 0.9497], ["O", 0.8958, 0.0978, 0.9044], ["O", 0.2613, 0.5153, 0.8076], ["O", 0.8207, 0.3954, 0.6753], ["O", 0.1537, 0.7457, 0.7512], ["Lu", 0.046, 0.5387, 0.6366], ["Lu", 0.0109, 0.0412, 0.7052], ["Lu", 0.6347, 0.6335, 0.8961], ["O", 0.0846, 0.9499, 0.6498], ["O", 0.3952, 0.894, 0.9819], ["O", 0.6258, 0.4453, 0.7457], ["Lu", 0.5595, 0.5905, 0.5506], ["O", 0.926, 0.0481, 0.7709], ["Lu", 0.3184, 0.0434, 0.8405], ["O", 0.4025, 0.4834, 0.7164], ["O", 0.0854, 0.2375, 0.9536], ["O", 0.9184, 0.806, 0.7873], ["O", 0.9366, 0.5581, 0.7872], ["Lu", 0.4635, 0.3354, 0.7565], ["O", 0.0462, 0.721, 0.5861], ["O", 0.0939, 0.5249, 0.715], ["O", 0.8286, 0.746, 0.5095], ["O", 0.4351, 0.985, 0.7767], ["O", 0.5622, 0.9731, 0.5995], ["O", 0.5302, 0.347, 0.8229], ["O", 0.0082, 0.5811, 0.5014], ["Lu", 0.3065, 0.8628, 0.7466], ["Lu", 0.5936, 0.1373, 0.8259], ["Lu", 0.8208, 0.2633, 0.9108], ["O", 0.6768, 0.7472, 0.7715], ["Lu", 0.0686, 0.9156, 0.8053], ["O", 0.8683, 0.4046, 0.4775], ["Lu", 0.9846, 0.688, 0.7351], ["O", 0.2378, 0.1574, 0.617], ["O", 0.0711, 0.3164, 0.7874], ["O", 0.7873, 0.8717, 0.6228], ["Lu", 0.3564, 0.3914, 0.8482], ["Lu", 0.9521, 0.8185, 0.6397], ["O", 0.42, 0.7133, 0.7825], ["O", 0.4889, 0.2477, 0.5646], ["Lu", 0.2603, 0.5908, 0.7405], ["O", 0.0616, 0.3577, 0.6486], ["Lu", 0.5481, 0.8593, 0.81], ["Lu", 0.3692, 0.3817, 0.5534], ["Lu", 0.4104, 0.5531, 0.6473], ["Lu", 0.2466, 0.6983, 0.5807], ["Lu", 0.4482, 0.5091, 0.9506], ["Lu", 0.6284, 0.1351, 0.5443], ["O", 0.0969, 0.214, 0.7105], ["O", 0.7689, 0.7554, 0.8767], ["O", 0.7066, 0.5408, 0.8438], ["O", 0.6324, 0.9493, 0.6981], ["O", 0.6784, 0.9326, 0.9408], ["Lu", 0.7171, 0.8312, 0.5612], ["O", 0.3459, 0.2191, 0.8102], ["Lu", 0.8452, 0.5377, 0.5315], ["Lu", 0.198, 0.1809, 0.7673], ["O", 0.7492, 0.2348, 0.8472]]}, "definitions": "The barrier for holes is the channel's valence edge less the insulator's, and that for electrons is the insulator's conduction edge less the channel's. By our own rule, the glass's valence edge passes over one filled level for every 20 anions, which in oxides usually puts it 0.2 to 0.7 eV under the highest, and with nitrogen can put it further. Its conduction edge passes over up to as many empty levels that are spread over fewer than ten atoms.", "run_times": ["r²SCAN and HSE06 on the channel's crystal in our DFT code (8 atoms): 46 s on 16 vCPUs (Intel Xeon).", "melt, quench and vibrations of the glass with PET-MAD, 6 runs (100 atoms): 776 to 1,995 s each on 4 vCPUs (AMD EPYC, Intel Xeon).", "r²SCAN relaxation of the glass in our DFT code, 6 runs (100 atoms): 135 to 831 s each on 16 vCPUs (AMD EPYC).", "levels of the glass in our DFT code, once with HSE06 and twice with dielectric-dependent PBE0, 6 runs (100 atoms): 531 to 915 s each on 16 vCPUs (AMD EPYC, Intel Xeon).", "melt and quench of the insulator on the channel with PET-MAD, 10 runs (225 atoms): 947 to 2,657 s each on 16 vCPUs (AMD EPYC).", "r²SCAN relaxation of the stack in our DFT code, 10 runs (225 atoms): 284 to 628 s each on 16 vCPUs (AMD EPYC, Intel Xeon)."]}